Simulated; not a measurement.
{"formula": "YTaCo2Sb2", "space_group": "Pmn2_1", "property": "elastic stiffness", "method": {"name": "r²SCAN, from the stresses under strains of about 1% with the atoms relaxed, at 0 K", "program": "dft", "known_error": "In our tests of r²SCAN on semiconductors and insulators without moments, the bulk modulus was typically 6% from the measured one (167 crystals), and the shear modulus 4%, mostly too high (57)."}, "notes": ["The constants are the independent ones, in Voigt's notation, with x along a and y in the plane of a and b.", "The first three moduli are a polycrystal's, as Hill's means of Reuss's and Voigt's bounds, and they give the sound speeds and the Debye temperature. The hydrostatic bulk modulus is a single crystal's, in the limit of zero pressure. The minimum conductivity is Cahill's estimate of what vibrations alone would carry in the same solid fully disordered, at high temperature, and isn't the crystal's.", "An elastically stable crystal can still have unstable vibrations.", "The values leave out spin–orbit coupling.", "The remaining notes are on the crystal's structure and ground state.", "r²SCAN puts the magnetic metals Cr, Fe and Co too low in energy beside many of their compounds, so one that has been made can seem unstable, most of all where that element is among its competing phases."], "caution": "The crystal's structure or ground state is in some doubt; see the notes after the results.", "structure": {"cell": {"a": 4.288, "b": 8.696, "c": 6.112}, "sites": [["Y", "2a", 0, 0.121, 0], ["Ta", "2a", 0, 0.6199, 0.0133], ["Co", "2a", 0, 0.3911, 0.2719], ["Co", "2a", 0, 0.8445, 0.2309], ["Sb", "2a", 0, 0.1381, 0.4995], ["Sb", "2a", 0, 0.6217, 0.5173]], "relaxed_in": "r²SCAN", "starting_structure": "a calculated one from the Open Quantum Materials Database"}, "values": {"bulk_modulus_GPa": 126, "shear_modulus_GPa": 75.4, "young_modulus_GPa": 189, "poisson_ratio": 0.25, "elastically_stable": true, "elastic_constants_GPa": {"C11": 240, "C12": 94.9, "C13": 63.1, "C22": 203, "C23": 58.5, "C33": 266, "C44": 57.0, "C55": 68.1, "C66": 98.4}, "density_g_per_cm3": 9.2, "hydrostatic_bulk_modulus_GPa": 126, "bulk_modulus_bounds_GPa": [126, 127], "shear_modulus_bounds_GPa": [73.3, 77.5], "universal_anisotropy_index": 0.3, "bulk_over_shear_modulus": 1.68, "young_moduli_along_x_y_z_GPa": [191, 161, 242], "linear_compressibilities_along_x_y_z_per_TPa": [2.26, 3.14, 2.54], "longitudinal_sound_speed_km_per_s": 4.97, "transverse_sound_speed_km_per_s": 2.86, "mean_sound_speed_km_per_s": 3.18, "debye_temperature_K": 355, "minimum_lattice_thermal_conductivity_W_per_m_K": 0.84}, "ground_state": {"method": "r²SCAN", "program": "dft", "energy_above_hull_meV_per_atom": 86, "magnetic_order": "none"}, "notes_on_the_results": {"notes": ["The remaining notes are on the crystal's structure and ground state.", "Without spin–orbit coupling, a narrow gap in r²SCAN of a compound of Sb, Te, Hg or Tl can be too wide as well as too narrow."]}, "run_times": {"this_property": ["r²SCAN relaxation in a fixed cell for the elastic constants, 7 runs (12 atoms, 90 k-points): from 20 s (3 steps) to 33 s (5 steps) on 16 vCPUs, summing to 3.0 min."]}}